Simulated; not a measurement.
{"formula": "AgInO(SeO4)", "space_group": "C2/c", "property": "large polarons", "method": {"name": "r²SCAN, by Fröhlich's model and Feynman's solution of it, from the band masses, the Born charges and the vibrations at Γ", "program": "dft", "known_error": "In our tests on six simple semiconductors and halides, the electrons' coupling lay within 20% of the value that follows from measurements in five (listed by Devreese, arXiv:cond-mat/0004497) and was half of it in CuCl (whose measured phonon we took from memory), and holes, edges of d or f bands and compounds of Pb, Bi or Po weren't tested."}, "notes": ["Spin–orbit coupling is left out. Where an edge is made of the levels of In or Se, other than s levels, it can change that carrier's mass severalfold, and the other values change with the mass.", "Masses are in electron masses, at the polar phonons' energy from each band edge, and α is the Fröhlich coupling. The model leaves out short-range forces, which can trap a carrier whatever its α.", "Here k is in the reciprocal vectors of the cell that is given.", "The remaining notes are on the crystal's structure and ground state.", "r²SCAN puts Cu's and Ag's filled d levels too high, so such a compound's gap is typically 0.8 to 1.5 eV too narrow, and can close."], "caution": "Some of these results are doubtful; see the notes after them.", "values": {"electron_frohlich_coupling": null, "electron_polaron_binding_meV": null, "electron_polaron_mass_m_e": null, "hole_frohlich_coupling": null, "hole_polaron_binding_meV": null, "hole_polaron_mass_m_e": null, "mean_longitudinal_polar_phonon_meV": null}, "structure": {"cell": {"a": 7.292, "b": 9.23, "c": 7.339, "beta": 114.29}, "sites": [["Ag", "4e", 0, 0.3261, 0.25], ["In", "4a", 0, 0, 0], ["Se", "4e", 0, 0.6719, 0.25], ["O", "4e", 0, 0.0844, 0.25], ["O", "8f", 0.1031, 0.2256, 0.6331], ["O", "8f", 0.1683, 0.436, 0.9147]], "relaxed_in": "r²SCAN", "starting_structure": "a calculated one from the Alexandria database"}, "ground_state": {"method": "r²SCAN", "program": "dft", "energy_above_hull_meV_per_atom": 47, "magnetic_order": "none"}, "notes_on_the_results": {"notes": ["A vibration at Γ is imaginary, at 39i cm⁻¹, so the crystal would distort. That vibration's kinetic energy is 66% O, 18% Ag and 16% Se.", "ε∞ is 3.75. What follows is for the undistorted crystal, and leaves out any vibration that stays imaginary with the long wave's own field. By the others, 1/ε∞ − 1/ε₀, as a mean over directions, is 0.174. The longitudinal polar modes that screen most lie between 16 and 109 meV. One mean stands for them only roughly. Of all this, only ε∞ counts as a value.", "Electrons, at Γ: the conductivity mass is 0.34, and α uses ⟨√m⟩² = 0.34. Summed over the polar modes, α is 2.15, and with a mean phonon of 36 meV the length √(ħ/2mω) is 17.6 Å. The polaron is bound by 79.4 meV, and its mass is 0.52. None of these numbers for the electrons counts as a value, since the crystal would distort.", "Holes, at the zone-boundary point k = (0, 1, 0): the conductivity mass is 3.3, and α uses ⟨√m⟩² = 3.4. Summed over the polar modes, α is 6.87, and with a mean phonon of 35 meV the length √(ħ/2mω) is 5.6 Å. The polaron is bound by 281 meV, and its mass is 50. The polaron's binding and mass are unsure, since so strongly coupled a carrier may well trap itself and hop, which a large polaron's model doesn't describe. None of these numbers for the holes counts as a value, since the crystal would distort.", "With so narrow a calculated gap, ε∞ and a light band's mass can be far off, and the polarons' values with them."]}, "run_times": {"this_property": ["r²SCAN DFPT Γ-point phonons, permittivity and Born charges with their ground state (16 atoms, 96 k-points, further k-points of its own for the field's response): 2.9 min on 16 vCPUs (Intel Xeon).", "r²SCAN single point with band energies, 2 runs (16 atoms, 45 k-points, bands at 105 k-points): 17 to 21 s each on 16 vCPUs (Intel Xeon).", "r²SCAN single point with band energies, 2 runs (16 atoms, 45 k-points): 13 s (bands at 6 k-points) and 28 s (bands at 10 k-points) on 4 vCPUs (Intel Xeon).", "Together these used 60 vCPU-minutes."]}}